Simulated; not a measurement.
{"formula": "MnFeRhGa", "space_group": "P-4m2", "property": "electric field gradients and quadrupole couplings", "method": {"name": "r²SCAN", "program": "dft", "known_error": "In our tests on 74 crystals, none a known magnet or with a U, 83 quadrupole couplings lay typically 10% from the measured ones, but small ones can be far off, and in four salts with nearly degenerate d orbitals Fe's Mössbauer splittings were mostly 1.6 to 3 times too large."}, "notes": ["The gradients are for atoms at rest. Vzz is the tensor's principal value of largest size. A coupling is the size of eQVzz/h, for the isotope's tabulated quadrupole moment Q (Stone, IAEA, INDC(NDS)-0833, 2021). A site's number counts its element's sites in the structure's order.", "The gradients are those of the magnetic state, whose order, uneven filling of the orbitals or slight distortion can give a site a gradient or an asymmetry that the structure's symmetry forbids. Where it makes a site's atoms differ, the largest is given. An NQR line leaves out the hyperfine field of that order, which would split it.", "The remaining notes are on the crystal's structure and ground state.", "r²SCAN puts the magnetic metals Cr, Fe and Co too low in energy beside many of their compounds, so one that has been made can seem unstable, most of all where that element is among its competing phases.", "r²SCAN can give a metal moments that are too large, or that the real one lacks, and can choose the wrong order."], "caution": "Some of these results are doubtful; see the notes after them.", "values": {"sites": {"Mn1": {"Vzz_1e21_V_per_m2": -0.79, "asymmetry": 0.0, "isotope": "55Mn", "quadrupole_coupling_size_MHz": 6.3, "highest_NQR_line_MHz": 1.89}, "Mn2": {"Vzz_1e21_V_per_m2": -2.02, "asymmetry": 0.0, "isotope": "55Mn", "quadrupole_coupling_size_MHz": 16.1, "highest_NQR_line_MHz": 4.84}, "Fe": {"Vzz_1e21_V_per_m2": 6.26, "asymmetry": 0.84}, "Rh": {"Vzz_1e21_V_per_m2": 3.85, "asymmetry": 0.55}, "Ga1": {"Vzz_1e21_V_per_m2": -1.07, "asymmetry": 0.0, "Vzz_axis": "along c", "isotope": "69Ga", "quadrupole_coupling_size_MHz": 4.44, "highest_NQR_line_MHz": 2.22}, "Ga2": {"Vzz_1e21_V_per_m2": -0.18, "asymmetry": 0.0, "Vzz_axis": "along c", "isotope": "69Ga", "quadrupole_coupling_size_MHz": 0.743, "highest_NQR_line_MHz": 0.372}}}, "structure": {"cell": {"a": 3.979, "c": 6.704}, "sites": [["Mn", "1a", 0, 0, 0], ["Mn", "1c", 0.5, 0.5, 0.5], ["Fe", "2g", 0, 0.5, 0.2445], ["Rh", "2g", 0, 0.5, 0.7461], ["Ga", "1b", 0.5, 0.5, 0], ["Ga", "1d", 0, 0, 0.5]], "relaxed_in": "r²SCAN", "starting_structure": "a calculated one from the Alexandria database"}, "ground_state": {"method": "r²SCAN", "program": "dft", "energy_above_hull_meV_per_atom": 104, "magnetic_order": "ferrimagnetic"}, "notes_on_the_results": {"notes": ["At Ga2, a coarser mesh of k-points changes the gradient by 5%.", "By Löwdin's projections, Ga1's p orbital along the axis of Vzz holds 0.96 electrons, and the two across it 0.93 each on average; Ga2's p orbital along the axis of Vzz holds 0.93 electrons, and the two across it 0.91 each on average. These counts move charge from anions to cations, so they compare only between sites with like neighbours, and to about 0.03 electron. In our tests an imbalance of under 0.2 electron followed the gradient poorly.", "At Mn1, Mn2, Fe and Rh, a coarser mesh of k-points may change the gradient by up to a quarter, or by 0.04 × 10²¹ V/m² where it is small.", "Where the asymmetry is near 1, Vzz's sign and axis say little.", "The remaining notes are on the crystal's structure and ground state.", "The crystal's structure is within 0.1 Å of space group I-4m2.", "The crystal's relaxation began in space group F-43m with 4 atoms in the primitive cell, and didn't keep that symmetry."]}, "run_times": {"this_property": ["r²SCAN single point with electric field gradients, 2 runs (16 atoms, spin-polarised): 1.7 min (864 k-points) and 2.4 min (490 k-points) on 16 vCPUs.", "r²SCAN single point (16 atoms, 490 k-points, spin-polarised): 68 s on 16 vCPUs (AMD EPYC).", "Together these used 83 vCPU-minutes."]}}